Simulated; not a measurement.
{"formula": "Na3NdSc2Te6", "space_group": "C2/m", "property": "point defect", "of": {"defect": "Mg on Na's site", "site": ["Na", "2a", 0, 0, 0]}, "method": {"name": "HSE06 supercell at one k-point, with the atoms held where r²SCAN+rVV10 left them after a search in PBEsol, and corrected for its size", "program": "VASP 6.6.1, with our DFT code for the band gap and the permittivities, and pydefect 0.10.1 for the correction"}, "notes": ["Charges from +1 to −1 were calculated, in a supercell of 48 atoms whose images lie 11.7 Å apart. There, at one mean-value k-point, away from Γ, VASP relaxed eleven defect structures with PBEsol, and then, with r²SCAN+rVV10, the best at each charge that the defect held. A relaxation stops, often at its first step in the second functional, once it is predicted to gain under 4 meV more in the first or 8 meV in the second, and that gain is counted. One that runs out of steps may have up to 50 meV left. The size correction (after Kumagai and Oba) uses a static permittivity of 10.4 to 19.8 by axis. Of two sites it is on the one that is lowest at a charge of +1, by 0.01 eV in PBEsol. Its other charges were started only there, and on another site its levels may differ.", "Only the nearest neighbours are listed, so longer bonds may be left out.", "A shallow level's depth isn't the hybrid's own, since the model takes its mass and permittivity from the study in r²SCAN.", "The remaining notes are on the crystal's structure and ground state.", "Nd is calculated as trivalent, with its 4f electrons held in the core, so their moment and levels are left out. Its PAW file is pslibrary's, regenerated with an added f projector that was set by agreement with VASP.", "Without spin–orbit coupling, a narrow gap in r²SCAN+rVV10 of a compound of Sb, Te, Hg or Tl can be too wide as well as too narrow.", "With spin–orbit coupling a gap in r²SCAN+rVV10 is usually too narrow, so it needn't be nearer the real one than the gap without.", "The ground state's values with spin–orbit coupling are our DFT code's without it, plus the changes that VASP finds in r²SCAN, since our DFT code can't add it with our PAW files that hold 4f electrons in the core."], "caution": "Some of these results are doubtful; see the notes after them.", "values": {"host_band_gap_eV": 1.52, "stable_charges": [1, 0], "transition_levels": [{"charges": "+1/0", "above_valence_band_eV": 1.49, "below_conduction_band_eV": 0.03, "kind": "shallow donor"}]}, "structure": {"cell": {"a": 7.481, "b": 12.965, "c": 7.824, "beta": 108.7}, "sites": [["Na", "2a", 0, 0, 0], ["Na", "4g", 0, 0.3402, 0], ["Nd", "2d", 0, 0.5, 0.5], ["Sc", "4h", 0, 0.1679, 0.5], ["Te", "4i", 0.2237, 0, 0.7283], ["Te", "8j", 0.2468, 0.1761, 0.2702]], "relaxed_in": "r²SCAN+rVV10", "starting_structure": "a calculated one from the Alexandria database"}, "ground_state": {"method": "r²SCAN+rVV10", "program": "our DFT code", "energy_above_hull_meV_per_atom": 12, "magnetic_order_without_4f_moments": "none"}, "notes_on_the_results": {"notes": ["VASP then ran HSE06 on two of the defect's structures and on the perfect cell, with the atoms held. Those are the states that were stable in r²SCAN or might become so, and the hybrid hasn't tested any other charge. The valence-band top is the perfect cell's highest level, moved by r²SCAN's step from its k-point to the true top, and the gap of 1.5 eV is HSE06's by our DFT code. These values leave out spin–orbit coupling, which narrows the ground state's gap by 0.28 eV. The 4f electrons of Nd are held in the core, so any band edge, level or trapping that they would bring is left out.", "As the Fermi level rises through the gap, the defect's charge goes from +1 to 0. (+1/0) is shallow: no deeper state of its electron was found, and a hydrogen-like model with a calculated band mass of 0.55 free-electron masses binds it by roughly 0.03 eV. No negative state was found to be stable in the gap.", "Counting from the valence-band top, the study from r²SCAN+rVV10's energies, in the same gap, has (+1/0) shallow, about 0.03 eV from the conduction-band bottom by a hydrogen-like model.", "At a charge of +1, it has 6 Te at 2.94 to 3.12 Å, where Na had 6 Te at 3.10 to 3.25 Å.", "In HSE06 some of the charge is in a band at a charge of 0, so that state is left out.", "At a charge of −1 the extra electrons spread widely from each of the search's usual starting structures that settled in PBEsol, whose conduction band lies too low. So four distorted starting structures were relaxed again at a k-point where that band lies 0.31 eV higher. None gave a settled structure with those electrons localised in the gap. A DX centre isn't ruled out.", "These further numbers aren't settled. A state at a charge of 0 isn't counted, since some of the charge is in a band. If it is counted, then by HSE06's own states, at +1 and 0, (+1/0) lies 0.08 eV below the conduction-band bottom. The energy of so spread an electron depends on the cell. At its one k-point, the perfect crystal's lowest empty level lies 0.11 eV above the conduction-band bottom, and the electron gains up to 0.09 eV by exchange with itself.", "The remaining notes are on the crystal's structure and ground state.", "The ground state's band edges weren't searched for again with spin–orbit coupling, so its gap with that may be too wide."], "on_the_method": {"known_error": "Twenty donors' levels were 0.13 eV from measured ones on average, but the eight deeper than 0.1 eV were 0.3 off and the worst 1.2."}}, "run_times": {"this_property": ["Our DFT code, r²SCAN single point, 2 runs (12 atoms): 13 s (3×3×3 k-mesh) and 31 s (108 k-points) on 4 vCPUs (Intel Xeon).", "Our DFT code, r²SCAN single point with band energies (12 atoms, 3×3×3 k-mesh, bands at 69 k-points): 12 s on 16 vCPUs (Intel Xeon).", "Our DFT code, r²SCAN single point with band energies, 3 runs (12 atoms): from 18 s (3×3×3 k-mesh, bands at 15 k-points) to 25 s (3×3×3 k-mesh, bands at 32 k-points) on 4 vCPUs (Intel Xeon), summing to 62 s.", "Our DFT code, HSE06 single point with band energies (12 atoms, 45 k-points, bands at 4 k-points): 3.9 min on 16 vCPUs (Intel Xeon).", "Our DFT code, r²SCAN DFPT Γ-point phonons, permittivity and Born charges with their ground state (12 atoms, 45 k-points, 96-point k-mesh for the field's response in a reduced basis): 13 min on 16 vCPUs (AMD EPYC).", "Our DFT code, r²SCAN DFPT permittivity and Born charges with their ground state (12 atoms, 180 k-points, 640-point k-mesh for the field's response in a reduced basis): 23 min on 16 vCPUs (Intel Xeon).", "pydefect, finite-size charge corrections, 11 runs: 2 to 3 s each on 4 vCPUs, summing to 24 s.", "Its runs, timed or not, include those on the perfect crystal, and the semilocal search for the defect's structures."]}}